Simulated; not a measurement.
{"formula": "Sr2MnNpSe5", "space_group": "Cmc2_1", "property": "relaxed structure and formation energy", "method": {"name": "r²SCAN+rVV10", "program": "dft", "known_error": "On compounds of Pa to Cm in our tests, with or without rVV10, it missed over 50 measured formation enthalpies by 0.07 to 0.08 eV per atom and 147 volumes by 2.2% on average."}, "notes": ["A learned potential took the relaxation's first steps, and DFT finished it. No distortion of lower symmetry was looked for, except any that an order of spins or orbitals brings, so the crystal may be unstable against one.", "The values with spin–orbit coupling rest on a further run, with no atom moved and the spins started along c. All the others leave it out. With Pa to Cm we haven't tested the coupling's effect on the formation energy against measurement, and it can differ much between functionals and between programs.", "The hull is built from a list of measured and predicted phases of these elements, in the same method. Most of those were relaxed by a learned potential and then loosely by DFT, which in a few left the potential's cell as it was.", "In our tests the cohesive energies of 22 transition metals missed by 0.4 eV per atom on average, and a compound carries its elements' errors in proportion.", "In our tests the cohesive energies of Th to Cm missed by up to 1 eV per atom.", "A label such as Sr1 counts that element's sites, in the structure's order.", "Our list of phases has no other structure of this formula, so none was compared.", "A partly filled 5f shell has several states in r²SCAN, and a calculation can end in one that is up to 0.1 eV per atom above the lowest, with another gap and another ranking of the magnetic orders.", "The moments on neptunium are the spins alone, without the orbital moment, which opposes the spin and is usually as large or larger. The real moments on neptunium, and their order, may be quite different, or they may vanish.", "Neptunium has no stable isotope, so this crystal is radioactive.", "r²SCAN+rVV10 can choose the wrong magnetic order, or give one to a crystal that really has none."], "structure": {"cell": {"a": 4.221, "b": 17.842, "c": 12.903}, "sites": [["Sr", "4a", 0, 0.1072, 0], ["Sr", "4a", 0, 0.1239, 0.3649], ["Mn", "4a", 0, 0.4475, 0.2435], ["Np", "4a", 0, 0.2076, 0.6626], ["Se", "4a", 0, 0.0516, 0.6376], ["Se", "4a", 0, 0.287, 0.014], ["Se", "4a", 0, 0.3093, 0.3128], ["Se", "4a", 0, 0.3625, 0.6793], ["Se", "4a", 0, 0.4962, 0.9153]], "relaxed_in": "r²SCAN+rVV10", "before_relaxation": {"source": "a calculated one from the Alexandria database", "space_group": "Cmc2_1", "cell": {"a": 4.233, "b": 18.15, "c": 12.936}, "sites": [["Sr", "4a", 0, 0.1115, 0], ["Sr", "4a", 0, 0.121, 0.3593], ["Mn", "4a", 0, 0.4412, 0.25], ["Np", "4a", 0, 0.2045, 0.6611], ["Se", "4a", 0, 0.0488, 0.6468], ["Se", "4a", 0, 0.2922, 0.0135], ["Se", "4a", 0, 0.3089, 0.3135], ["Se", "4a", 0, 0.3584, 0.6771], ["Se", "4a", 0, 0.4982, 0.9171]]}}, "values": {"formation_energy_eV_per_atom": -1.792, "energy_above_hull_meV_per_atom": 24, "cohesive_energy_eV_per_atom": 4.66, "band_gap_eV": 0.46, "gap_is_direct": false, "least_direct_gap_eV": 0.71, "density_g_per_cm3": 5.89, "volume_Å3_per_atom": 27.0, "magnetic_order": "ferromagnetic", "kind_of_order_is_decided_in_this_method": true, "net_moment_μB_per_formula_unit": 8.0, "formation_energy_with_spin_orbit_eV_per_atom": -1.786, "band_gap_with_spin_orbit_eV": 0.41, "dimensions_of_bonding": 3, "is_polar": true, "nearest_neighbours_Å": {"Mn–Se": 2.43, "Np–Se": 2.77, "Sr–Se": 3.08}, "neighbours": {"Sr1 and Sr2": "8 Se at 3.08 to 3.75 Å [more Se from 4.29 Å]", "Mn": "5 Se (4 at 2.43 to 2.62 and 1 at 3.49 Å) [1 more Se at 4.12 Å]", "Np": "6 Se at 2.77 to 2.88 Å [NpSe₆ octahedron, angles 85 to 95°]", "Se1": "2 Mn at 2.52 Å (114° apart), 1 Np at 2.80 Å and 2 Sr at 3.34 and 3.75 Å", "Se2": "2 Np at 2.85 Å (95° apart) and 3 Sr (1 at 3.21 and 2 at 3.27 Å)", "Se3": "1 Mn at 2.62 Å, 2 Np at 2.88 Å and 3 Sr (1 at 3.38 and 2 at 3.54 Å)", "Se4": "1 Np at 2.77 Å, 4 Sr (2 at 3.18 and 2 at 3.20 Å) and 1 Mn at 3.49 Å", "Se5": "1 Mn at 2.43 Å and 4 Sr (2 at 3.08 and 2 at 3.09 Å)"}, "shortest_distances_of_other_pairs_Å": {"Mn–Np": 3.63}, "lowest_mixture_of_other_formulas": [{"formula": "SrSe", "space_group": "Fm-3m", "share_of_atoms": 0.444, "formation_energy_eV_per_atom": -2.388, "structure_is_from": "the Materials Project"}, {"formula": "NpSe2", "space_group": "Pbcm", "share_of_atoms": 0.333, "formation_energy_eV_per_atom": -1.643, "structure_is_by_analogy": true}, {"formula": "MnSe", "space_group": "P6_3/mmc", "share_of_atoms": 0.222, "formation_energy_eV_per_atom": -0.93, "structure_is_from": "the Materials Project"}], "energy_above_that_mixture_meV_per_atom": 24}, "notes_on_the_results": {"notes": ["Through its 8 Se, Sr1 shares faces with 3 Sr, edges with 3 Sr, 4 Mn and 3 Np, and corners with 4 Sr and 3 Np. Through its 8 Se, Sr2 shares faces with 3 Sr and 1 Np, edges with 3 Sr, 2 Mn and 2 Np, and corners with 4 Sr, 3 Mn and 2 Np. Through its 5 Se, Mn shares edges with 6 Sr and 2 Np, and corners with 3 Sr, 2 Mn (Mn–Se–Mn 114°) and 1 Np. Through its 6 Se, Np shares a face with 1 Sr, edges with 5 Sr, 2 Mn and 2 Np, and corners with 5 Sr and 1 Mn.", "The formation energy is relative to fcc Sr (ferromagnetic in r²SCAN+rVV10, unlike the real metal; the moments lower that metal by about 8 meV per Sr atom), antiferromagnetic δ-Mn (lower in r²SCAN+rVV10 than its usual form), α-Np and trigonal Se.", "The band gap is indirect, from Γ to the zone-boundary point k = (0.5, 0.5, 0). Both edges of the gap belong to the majority spin. The least direct gap within one spin lies at a point near k = (0.03, 1, 0). r²SCAN puts the filled 5f levels of neptunium too high and the empty ones too low, so the real gap may be much wider than r²SCAN's. Here k is in the reciprocal axes of the conventional cell."]}, "run_times": {"relaxation_and_ground_state": ["The learned potential PET-OMat, first guess at the structure, which DFT may not use (18 atoms): 13 s on 4 vCPUs (AMD EPYC).", "r²SCAN+rVV10 single point (18 atoms, 20 k-points, spin-polarised): 6.7 min on 4 vCPUs (Intel Xeon).", "r²SCAN+rVV10 single point, 19 runs (spin-polarised): from 2.0 min (18 atoms, 81 k-points, light settings) to 22 min (36 atoms, 40 k-points, light settings) on 16 vCPUs (Intel Xeon), summing to 2.5 h.", "r²SCAN+rVV10 relaxation (18 atoms, 81 k-points, spin-polarised, 10 steps): 24 min on 16 vCPUs (Intel Xeon).", "r²SCAN+rVV10 single point with band energies, 4 runs (18 atoms, spin-polarised): from 4.2 min (24 k-points, bands at 15 k-points) to 7.7 min (96 k-points, bands at 69 k-points) on 16 vCPUs (Intel Xeon), summing to 24 min.", "r²SCAN+rVV10+SOC single point with band energies (18 atoms, 24 k-points, bands at 15 k-points): 15 min on 16 vCPUs (Intel Xeon).", "Together these used 57 vCPU-hours."]}}